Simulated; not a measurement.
{"material": "amorphous Sb₃₅Te₄₂Se₂₃", "family": "selector and phase-change alloys", "design": {"base": "Te", "second": "Sb", "second_percent": 35, "third": "Se", "third_percent": 23, "fourth": null, "fourth_percent": 0}, "nominal_atomic_percent": {"Sb": 35.0, "Se": 23.0, "Te": 42.0}, "method": "One cell of this glass, which learned potentials quenched from the melt and DFT then relaxed. One cell's values scatter about the glass's. The melts were cooled under a load, which was chosen to bring six trial glasses near their measured densities. So fast a quench leaves more disorder than a real glass has, and the composition may really crystallise or unmix. VASP then calculated the cells in r²SCAN+rVV10 at one k-point, without spin. A cell counts as relaxed if no force is over 0.15 eV/Å. A learned potential proposes how the ions follow a strain or a field, and directions in which it slides are pinned. That can leave one cell's modulus a fifth too high. The moduli are Voigt's averages, an upper bound. Neighbours are counted within 0.4 Å of the sum of their covalent radii but not across four-membered rings, and their means are over the atoms. The mean bond length averages each kind of bond's median. The formation energy is from the elements' crystals and molecules, whose runs had their own cutoff and k-meshes, with no correction. The electrons' responses are plain r²SCAN's. The spectrum is of independent electrons on a finer mesh, with the empty bands raised by HSE06's shift. Tauc's line is fitted where α is 100,000 to 400,000 per cm. The index is at 1550 nm, from that spectrum alone. The index leaves out the defects' absorption, below the Tauc gap or under 0.25 eV in r²SCAN. A nearly gapless cell's index can be a fifth from the others'.", "check_against_measurements": {"summary": "Against measurements on chalcogenide films and glasses, this method's mean error, and its root-mean-square error in a change, were: density 3% low and 4% (32 cases, and 1 with no value); Young's modulus 14% low and 20% (32 cases); index 7% high and 11% (18 cases); dielectric constant κ 4% high and 24% (8 cases, and 2 with no value); Tauc gap 22% low and 29% (27 cases). Over amorphous materials of all sorts, they were 1% high and 2% for 50 bond lengths, and 1% high and 13% for 53 coordination numbers. Between like materials the Tauc gap did no better than predicting no change. There were too few cases to judge dielectric constant κ. No formation energy or thermal conductivity was compared.", "properties": {"density": {"bar": "met", "least_change_taken_as_resolved": "10%"}, "Young's modulus": {"bar": "missed, with an error in a change of 20%, against a bar of 13% and 44% for predicting no change", "least_change_taken_as_resolved": "22%"}, "refractive index": {"bar": "missed, with an error in a change of 11%, against a bar of 3.5% and 22% for predicting no change", "least_change_taken_as_resolved": "13%"}, "mean bond length": {"bar": "missed, with an error in a change of 2.7% among films, against a bar of 2% and 22% for predicting no change", "least_change_taken_as_resolved": "4%"}, "mean coordination number": {"bar": "missed, with an error in a change of 13% (15% among films), against a bar of 10% and 69% for predicting no change", "least_change_taken_as_resolved": "17%"}}, "failed": {"Tauc gap, between like materials": "an error in a change of 29%, against a bar of 9% and 24% for predicting no change"}}, "atoms_in_the_cell": {"Sb": 34, "Se": 23, "Te": 41}, "density_g_per_cm3": 5.611, "youngs_modulus_gpa": 21.518, "mean_coordination": 2.469, "mean_bond_length_angstrom": 2.779, "formation_energy_ev_per_atom": -0.06, "bulk_modulus_gpa": 15.344, "shear_modulus_gpa": 8.497, "failures": [], "structure_from_the_learned_potential": {"cubic_cell_side_angstrom": 14.703, "positions_angstrom": {"Sb": [[1.019, 2.628, 13.481], [13.029, 4.958, 7.455], [8.189, 12.676, 6.815], [2.992, 0.443, 11.281], [0.191, 9.968, 12.011], [6.582, 7.739, 8.91], [12.127, 7.677, 9.65], [4.976, 1.892, 7.081], [2.504, 12.642, 1.644], [10.338, 6.264, 4.372], [11.62, 14.665, 7.442], [14.037, 13.432, 13.545], [14.064, 11.899, 6.355], [2.376, 8.363, 0.667], [12.362, 2.21, 11.42], [5.325, 11.774, 9.184], [10.86, 5.426, 12.414], [10.998, 12.28, 3.619], [5.289, 10.391, 2.051], [8.738, 14.55, 10.319], [14.064, 13.274, 3.747], [14.159, 6.103, 0.411], [8.979, 2.961, 14.033], [13.854, 9.588, 3.032], [8.966, 13.576, 13.083], [6.978, 4.085, 2.652], [8.776, 0.956, 4.168], [6.201, 2.545, 11.504], [11.467, 10.619, 0.014], [2.239, 4.946, 7.038], [8.881, 8.828, 11.964], [1.269, 8.686, 8.381], [6.033, 6.731, 14.221], [0.178, 1.669, 6.242]], "Se": [[12.373, 11.829, 12.379], [1.412, 12.195, 12.568], [0.211, 4.283, 5.431], [5.008, 13.031, 2.124], [10.115, 9.403, 9.739], [14.029, 10.178, 0.502], [8.181, 12.011, 9.377], [14.074, 7.007, 2.904], [5.521, 0.284, 10.367], [13.784, 4.264, 12.299], [5.292, 9.608, 7.645], [13.467, 2.521, 8.304], [14.223, 13.975, 7.892], [8.804, 2.622, 11.084], [6.42, 9.145, 11.108], [12.101, 7.721, 12.287], [11.071, 12.198, 6.74], [3.706, 10.498, 14.626], [14.424, 0.541, 11.616], [8.347, 6.293, 11.95], [11.287, 12.972, 1.029], [11.294, 14.184, 10.077], [9.316, 3.151, 2.045]], "Te": [[11.281, 1.202, 13.856], [14.526, 8.077, 5.962], [1.925, 4.721, 0.685], [7.62, 8.835, 4.492], [10.707, 6.635, 0.577], [8.501, 0.827, 7.123], [5.982, 6.774, 5.427], [4.199, 3.869, 5.205], [1.724, 2.22, 2.639], [2.16, 10.354, 3.386], [2.88, 9.208, 11.157], [4.355, 5.92, 9.428], [12.494, 0.799, 4.411], [8.231, 4.952, 5.718], [2.788, 6.945, 12.852], [3.142, 0.531, 14.114], [13.849, 10.343, 9.406], [10.735, 9.58, 2.88], [2.319, 12.178, 9.217], [2.489, 7.382, 5.495], [8.116, 7.0, 1.53], [7.216, 0.744, 14.184], [0.426, 6.173, 9.482], [8.262, 12.943, 3.515], [14.042, 1.722, 1.229], [1.999, 14.399, 4.086], [11.218, 8.044, 6.452], [11.121, 3.775, 5.482], [4.598, 7.176, 1.99], [5.764, 3.948, 14.665], [2.247, 11.524, 6.506], [10.714, 5.145, 9.436], [2.862, 3.276, 11.323], [6.099, 1.444, 3.515], [6.499, 12.107, 13.037], [8.722, 9.341, 6.993], [6.217, 3.959, 8.876], [7.517, 10.314, 0.184], [5.268, 13.111, 6.672], [12.433, 4.119, 1.427], [2.418, 1.922, 8.192]]}}, "structure_relaxed_by_dft": {"cubic_cell_side_angstrom": 14.904, "positions_angstrom": {"Sb": [[0.894, 2.653, 13.68], [13.195, 5.032, 7.544], [8.189, 12.618, 6.843], [3.166, 0.13, 11.634], [0.09, 10.111, 12.279], [6.667, 7.785, 8.919], [12.23, 7.846, 9.637], [5.219, 2.218, 7.007], [2.517, 12.764, 1.591], [10.581, 6.01, 4.341], [11.859, 14.826, 7.627], [14.172, 13.55, 13.863], [14.343, 12.34, 6.403], [2.456, 8.481, 0.666], [12.541, 2.205, 11.709], [5.509, 11.605, 9.531], [10.92, 5.444, 12.274], [11.048, 12.514, 3.437], [5.468, 10.61, 1.903], [8.828, 14.805, 10.422], [14.335, 13.658, 3.804], [14.307, 6.523, 0.52], [9.105, 3.051, 14.371], [14.155, 9.88, 3.219], [9.063, 13.819, 13.193], [7.06, 4.131, 2.846], [8.891, 0.673, 4.13], [6.308, 2.371, 11.84], [11.662, 10.631, 0.09], [2.263, 5.093, 7.109], [8.987, 8.912, 12.041], [1.29, 8.734, 8.647], [6.159, 6.753, 14.608], [0.141, 1.825, 6.355]], "Se": [[12.541, 11.952, 12.645], [1.34, 12.326, 12.829], [0.173, 4.401, 5.546], [5.038, 13.205, 2.024], [10.187, 9.488, 9.765], [14.23, 10.499, 0.653], [8.207, 12.119, 9.399], [14.267, 7.275, 3.02], [5.692, 0.107, 10.718], [13.922, 4.244, 12.499], [5.183, 9.609, 7.866], [13.698, 2.629, 8.474], [14.479, 14.26, 8.111], [8.835, 2.558, 11.253], [6.514, 9.222, 11.174], [12.273, 7.678, 12.29], [11.68, 12.307, 6.759], [3.785, 10.612, 14.773], [14.569, 0.528, 11.967], [8.41, 6.396, 12.012], [11.31, 13.07, 0.898], [11.373, 14.288, 10.162], [9.431, 3.289, 2.163]], "Te": [[11.382, 1.245, 14.147], [14.831, 8.282, 6.1], [1.743, 4.893, 0.69], [7.411, 9.247, 4.665], [10.704, 6.922, 0.368], [8.67, 0.532, 7.037], [6.063, 6.949, 5.53], [4.144, 4.029, 5.159], [1.664, 2.414, 2.641], [2.217, 10.548, 3.45], [2.788, 9.318, 11.386], [4.498, 5.962, 9.595], [12.914, 1.089, 4.474], [8.314, 5.131, 5.808], [2.717, 7.01, 13.093], [3.189, 0.604, 14.366], [14.047, 10.408, 9.618], [11.009, 9.769, 2.951], [2.328, 12.245, 9.467], [2.525, 7.461, 5.516], [8.28, 7.243, 1.663], [7.362, 0.801, 14.4], [0.427, 6.199, 9.592], [8.225, 12.901, 3.45], [14.247, 1.892, 1.142], [2.091, 14.654, 3.944], [11.498, 7.963, 6.357], [11.186, 3.67, 5.748], [4.644, 7.325, 2.056], [5.85, 3.975, 0.143], [2.711, 11.886, 6.791], [10.779, 5.244, 9.412], [2.75, 2.895, 10.946], [6.245, 1.484, 3.66], [6.603, 12.333, 13.103], [9.052, 9.343, 6.903], [6.327, 3.962, 9.061], [7.61, 10.418, 14.874], [5.285, 13.295, 7.027], [12.331, 4.616, 1.215], [2.685, 1.884, 8.348]]}}, "run_times": ["melt and quench on a learned NEP in LAMMPS, and an anneal on PET-MAD-S 1.6, 6 runs (97 to 102 atoms): 911 to 1,499 s each on 4 vCPUs (AMD EPYC).", "r²SCAN+rVV10 relaxation in VASP, 6 runs (97 to 102 atoms): 589 to 3,701 s each on 16 vCPUs (AMD EPYC, Intel Xeon).", "r²SCAN response to a field in VASP, with no result, 2 runs: 60 to 103 s each on 16 vCPUs (AMD EPYC, Intel Xeon).", "r²SCAN+rVV10 elastic constants in VASP, 6 runs (97 to 102 atoms): 818 to 5,073 s each on 16 vCPUs (AMD EPYC, Intel Xeon).", "HSE06 levels in VASP, 4 runs (97 to 102 atoms): 163 to 262 s each on 16 vCPUs (AMD EPYC, Intel Xeon).", "r²SCAN optical spectrum in VASP, 4 runs (97 to 102 atoms): 596 to 1,612 s each on 16 vCPUs (AMD EPYC, Intel Xeon).", "r²SCAN response to a field in VASP, 2 runs (98 to 102 atoms): 1,649 to 2,761 s each on 16 vCPUs (AMD EPYC, Intel Xeon).", "r²SCAN+rVV10 force constants in VASP, 2 runs (98 to 102 atoms): 520 to 736 s each on 16 vCPUs (AMD EPYC, Intel Xeon)."]}